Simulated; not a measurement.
{"formula": "CaV2O6", "space_group": "C2/m", "property": "core-level shift in X-ray photoemission", "of": {"line": "V 2p", "reference": "vanadium, in space group 229"}, "method": {"name": "r²SCAN without spin–orbit coupling, with a core electron taken out of one atom in a supercell of 54 atoms, and the valence electrons relaxed (ΔSCF). Our own script subtracts the reference crystal's result", "program": "VASP 6.6.1, with our DFT code and pydefect 0.10.1 for a charged supercell's images", "known_error": "In our tests on 16 lines of oxides with a gap, 11 shifts were 0.4 to 1.5 eV above the measured ones, by 1.1 on average, and the others, which were Ti's and those of the narrow-gap Bi₂O₂Se, were up to 0.8 below them."}, "notes": ["The hole leaves the supercell charged. The screening part includes a correction of +0.61 eV for its periodic images, with the electrons' permittivity of 3.3 to 4.3 that our DFT code gives in r²SCAN.", "Counted from the valence band's top, as the known error's measurements of such crystals are too, a shift tells as much of that top as of the atom's charge. Counted from the Fermi level, as most spectra are, the line would lie higher by up to that top's real distance from the conduction band. The top is r²SCAN's, whose error differs between kinds of state, so a small shift between two crystals with unlike tops may be the functional's.", "A positive shift is a higher binding energy than the reference's. The initial-state part is from the level's depth in the ground state, and the screening part is positive where the hole is screened less well than in the reference. Satellites, vibrations and surfaces are left out.", "The level's depth is from the crystal's own cell, and the screening part from two runs of the supercell with the same settings, with the hole and without. There the hole's atom is a species of its own, and the others may have softer PAW files.", "The reference was calculated at its measured structure.", "The remaining notes are on the crystal's structure and ground state.", "In our tests on thirteen oxides of pentavalent V, the gap in r²SCAN was from 13% narrower than the measured one to 30% wider, and more often wider."], "caution": "The crystal's structure or ground state is in some doubt; see the notes after the results.", "values": {"binding_energy_from_the_valence_band_top_eV": 514.53, "binding_energy_shift_eV": 2.43, "initial_state_part_eV": 0.37, "screening_part_eV": 2.06, "counted_from": "the valence band's top", "reference_counted_from": "the Fermi level"}, "structure": {"cell": {"a": 10.114, "b": 3.636, "c": 7.131, "beta": 103.5}, "sites": [["Ca", "2a", 0, 0, 0], ["V", "4i", 0.2362, 0, 0.6712], ["O", "4i", 0.0902, 0, 0.7284], ["O", "4i", 0.246, 0, 0.3964], ["O", "4i", 0.3601, 0, 0.874]], "relaxed_in": "r²SCAN", "starting_structure": "a calculated one from the Materials Project"}, "ground_state": {"method": "r²SCAN", "program": "our DFT code", "energy_above_hull_meV_per_atom": 0, "magnetic_order": "none"}, "notes_on_the_results": {"notes": ["The remaining notes are on the crystal's structure and ground state.", "Only estimates put some other structures of this formula higher, so one may still be lower. They rest partly on stored DFT results in our DFT code's r²SCAN and our DFT code's r²SCAN+rVV10, shifted by a fit to the scale of our DFT code's r²SCAN, and partly on a structure that a learned potential relaxed, and DFT didn't."]}, "run_times": {"this_property": ["Our DFT code, r²SCAN DFPT permittivity and Born charges with their ground state (9 atoms, 100 k-points, 100-point k-mesh for the density and further k-points of its own for the field's response): 9 s on 16 vCPUs (AMD EPYC).", "pydefect, image-charge correction: 2 s on 4 vCPUs (AMD EPYC).", "Its runs, timed or not, include those on its reference."]}}